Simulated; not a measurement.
{"formula": "Sr2CoWO6", "space_group": "C2/m", "property": "orbital make-up of the electronic states", "method": {"name": "r²SCAN+U (U = 2.3 eV on Co and 3 eV on W), with Löwdin's projections of the states", "program": "our DFT code", "known_error": "In our tests on eleven compounds of Cr to Ni, VASP's U, which acts on other orbitals than our DFT code's, gave the d states 1 to 9 points more of the valence edge, in one made the lowest empty state another band's, and moved the d states' centre up by up to 0.4 eV and the anion's p down by up to 0.6 in the five where those were compared, while another choice of orbitals often changes a share by 10 to 60% of itself."}, "notes": ["Our DFT code projects the states on free atoms' orbitals, made orthogonal by Löwdin's method, and our own script averages over energy, so counts and shares are approximate.", "A shell's centre is the mean energy of the middle 80% of its filled states, over all its element's atoms, and its marks are the means around their 10% and 90% points. Its count includes its share of the bonds, so a formally empty shell has one too.", "What a shell has below the lowest energy that is counted, as in the 2s bands of N, O and F, is left out, so its count can be short.", "Energies are from the valence-band top, and states are counted down to −12 eV. A shell may have gaps between its marks, so its centre is a mean and needn't be a level. Weight in a distant band can pull a mark far out, and the centre too.", "The U lowers the filled states of the shell that it acts on and raises the empty ones, so these figures depend on its size.", "The shares of the highest filled and the lowest empty state are means over any states that are degenerate with them. Those within 0.3 eV can differ, since a flatter band nearby can outweigh that state.", "The rest of the states lies in shells that aren't named, such as most elements' outer s, or in no orbital, as between the atoms. Most metals' empty p shells aren't projected on, so their neighbours' counts and shares take in part of that weight.", "The empty d shell of Sr is projected on for the shares, and not for the counts.", "The d shell of Sr is wide enough to take in part of the neighbours' states, so its weight in the filled states can be too high.", "These states are calculated without spin–orbit coupling, which would split W 5d.", "The remaining notes are on the crystal's structure and ground state.", "A measured crystal that otherwise matches it is reported with a distortion to a lower symmetry, which the calculated one lacks.", "In our tests on oxides, the gap in r²SCAN with a U missed measured ones by 0.5 eV on average, and was about as often too wide as too narrow.", "r²SCAN+U can choose the wrong magnetic order, or give one to a crystal that really has none.", "With a U, an order of the d orbitals can distort a crystal far more than it really does."], "caution": "The crystal's structure or ground state is in some doubt; see the notes after the results.", "values": {"filled_shells": {"Co 3d": {"electrons_per_atom": 7.2, "centre_eV": -2.55, "lower_mark_eV": -5.4, "upper_mark_eV": -0.2}, "W 5d": {"electrons_per_atom": 3.0, "centre_eV": -5.0, "lower_mark_eV": -6.0, "upper_mark_eV": -3.4}, "O 2p": {"electrons_per_atom": 5.1, "centre_eV": -3.01, "lower_mark_eV": -5.6, "upper_mark_eV": -1.1}}, "shares_within_0.3_eV_of_the_valence_band_top_percent": {"Co 3d": 67, "O 2p": 30, "Sr 4d": 1, "W 5d": 1, "the rest": 1}, "shares_within_0.3_eV_of_the_conduction_band_bottom_percent": {"W 5d": 42, "Co 3d": 34, "O 2p": 15, "Sr 4d": 5, "the rest": 4}, "shares_of_the_highest_filled_state_percent": {"Co 3d": 66, "O 2p": 32, "Sr 4d": 1, "the rest": 1}, "shares_of_the_lowest_empty_state_percent": {"W 5d": 38, "Co 3d": 38, "O 2p": 15, "Sr 4d": 5, "the rest": 4}}, "structure": {"cell": {"a": 9.717, "b": 5.596, "c": 5.647, "beta": 125.52}, "sites": [["Sr", "4i", 0.2512, 0, 0.7556], ["Co", "2a", 0, 0, 0], ["W", "2d", 0, 0.5, 0.5], ["O", "4i", 0.2608, 0, 0.3175], ["O", "8j", 0.03, 0.2595, 0.7683]], "relaxed_in": "r²SCAN+U (U = 2.3 eV on Co and 3 eV on W)", "starting_structure": "a calculated one from the Materials Project"}, "ground_state": {"method": "r²SCAN+U", "program": "our DFT code", "energy_above_hull_meV_per_atom": 0, "magnetic_order": "antiferromagnetic"}, "notes_on_the_results": {"notes": ["The remaining notes are on the crystal's structure and ground state.", "The crystal's relaxation began in space group Fm-3m with 10 atoms in the primitive cell, and didn't keep that symmetry.", "The electrons with a U may settle in several states, and this is the lowest that a search found in this cell."]}, "run_times": {"this_property": ["Our DFT code, r²SCAN+U single point with density of states, 2 runs (20 atoms, 108 k-points, 864-point k-mesh for the density of states, spin-polarised): 86 to 87 s each on 16 vCPUs (AMD EPYC).", "Of these, the runs added for the analysis of the shells (methods run: r²SCAN+U) used 23 vCPU-minutes.", "Of these, the runs added for the analysis of the band edges (methods run: r²SCAN+U) used 23 vCPU-minutes.", "A calculation may also rest on runs that weren't added for it."]}}